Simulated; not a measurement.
{"formula": "Cs3NaMo2O8", "space_group": "P-3m1", "property": "relaxed structure and formation energy", "method": {"name": "r²SCAN", "program": "dft", "known_error": "On oxides and halides in our tests, it missed measured formation enthalpies by 0.07 eV per atom and volumes by 1% on average. Its competing phases and elements may have used any of our builds. Put on one zero, their energies agreed within 0.13 meV per atom in nine of ten, but about one magnetic run in fifty ended in another state."}, "notes": ["A learned potential took the relaxation's first steps, and DFT finished it. No distortion of lower symmetry was looked for, except any that an order of spins or orbitals brings, so the crystal may be unstable against one.", "The hull is built from a list of measured and predicted phases of these elements, in the same method. Most of those were relaxed by a learned potential and then loosely by DFT, which in a few left the potential's cell as it was.", "In our tests the cohesive energies of 22 transition metals missed by 0.4 eV per atom on average, and a compound carries its elements' errors in proportion.", "A label such as Cs1 counts that element's sites, in the structure's order.", "The formation energy is relative to bcc Cs, bcc Na, bcc Mo and O₂ molecules.", "Our list of phases has no other structure of this formula, so none was compared.", "In a wide-gap oxide of Ti, V, Nb, Ta, Mo or W, the gap in r²SCAN is typically 0 to 15% below the measured edge of absorption, by our tests."], "values": {"formation_energy_eV_per_atom": -2.274, "energy_above_hull_meV_per_atom": 4, "cohesive_energy_eV_per_atom": 4.92, "band_gap_eV": 4.99, "gap_is_direct": false, "least_direct_gap_eV": 5.02, "density_g_per_cm3": 4.3, "volume_Å3_per_atom": 20.46, "magnetic_order": "none", "dimensions_of_bonding": 3, "is_polar": false, "nearest_neighbours_Å": {"Mo–O": 1.75, "Na–O": 2.53, "Cs–O": 2.91}, "neighbours": {"Cs1": "12 O (6 at 3.25 and 6 at 3.66 Å)", "Cs2": "10 O (1 at 2.91, 6 at 3.18 and 3 at 3.39 Å)", "Na": "6 O at 2.53 Å [NaO₆ octahedron, angles 86 to 94°]", "Mo": "4 O (1 at 1.75 and 3 at 1.78 Å) [MoO₄ tetrahedron]", "O1": "1 Mo at 1.75 Å and 4 Cs (1 at 2.91 and 3 at 3.66 Å)", "O2": "1 Mo at 1.78 Å, 1 Na at 2.53 Å and 4 Cs (2 at 3.18, 1 at 3.25 and 1 at 3.39 Å)"}, "shortest_distances_of_other_pairs_Å": {"Cs–Mo": 3.57, "Cs–Na": 3.92}, "lowest_mixture_of_other_formulas": [{"formula": "Cs2MoO4", "space_group": "Pnma", "share_of_atoms": 0.75, "formation_energy_eV_per_atom": -2.291, "structure_is_from": "the Materials Project"}, {"formula": "Na2MoO4", "space_group": "Fd-3m", "share_of_atoms": 0.25, "formation_energy_eV_per_atom": -2.239, "structure_is_from": "the Materials Project"}], "energy_above_that_mixture_meV_per_atom": 4}, "measured": ["Measured: formation enthalpy -3000 kJ/mol for Cs3Na(MoO4)2 (glaserite type, powder, 298.15 K, solution calorimetry in 2 M HNO3)."], "structure": {"cell": {"a": 6.336, "c": 8.24}, "sites": [["Cs", "1a", 0, 0, 0], ["Cs", "2d", "1/3", "2/3", 0.3304], ["Na", "1b", 0, 0, 0.5], ["Mo", "2d", "1/3", "2/3", 0.7642], ["O", "2d", "1/3", "2/3", 0.977], ["O", "6i", 0.1815, 0.8185, 0.6889]], "relaxed_in": "r²SCAN", "before_relaxation": {"source": "a calculated one from the Open Quantum Materials Database", "space_group": "P-3m1", "cell": {"a": 6.29, "c": 8.174}, "sites": [["Cs", "1a", 0, 0, 0], ["Cs", "2d", "1/3", "2/3", 0.3282], ["Na", "1b", 0, 0, 0.5], ["Mo", "2d", "1/3", "2/3", 0.7639], ["O", "2d", "1/3", "2/3", 0.9816], ["O", "6i", 0.1786, 0.8214, 0.6879]]}}, "notes_on_the_results": {"notes": ["Through its 6 O, Na shares corners with 6 Mo. Through its 4 O, Mo shares corners with 3 Na. That count leaves out Cs.", "No moments survive from a start with parallel spins.", "The band gap is indirect, from K to M. The least direct gap lies at K."]}, "run_times": {"relaxation_and_ground_state": ["r²SCAN single point, 2 runs (14 atoms): 10 s (36 k-points, spin-polarised) and 16 s (144 k-points) on 4 vCPUs (AMD EPYC).", "r²SCAN relaxation (14 atoms, 36 k-points, 5 steps): 9 s on 4 vCPUs (AMD EPYC).", "r²SCAN single point with band energies, 2 runs (14 atoms, 36 k-points): 7 s (bands at 11 k-points) and 23 s (bands at 47 k-points) on 4 vCPUs (AMD EPYC).", "Together these used 4.3 vCPU-minutes."]}}